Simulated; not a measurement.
{"formula": "AuAl", "space_group": "Pnma", "property": "Seebeck coefficient against doping and temperature", "of": {"carriers": "electrons"}, "method": {"name": "Boltzmann equation at a constant relaxation time, on HSE06's bands with spin–orbit coupling, as our own script fitted them to its levels and r²SCAN's", "program": "The DFT code and BoltzTraP2 26.3.1", "known_error": "In our tests on five undoped semimetals at 300 K, it had the wrong sign in two, and missed the measured coefficients by 8 to 79 μV/K, while it gave another, Fe₂VAl, a false gap of about 1 eV. In later tests with the DFT code on ScAs and WSi₂, whose bands overlap by over 1 eV, it had the right signs, and missed their small coefficients by up to 7 μV/K. Our only test on a doped crystal whose bands overlap by over 0.1 eV in r²SCAN was Cu₃SbSe₄, which is really a semiconductor, and there it missed measured coefficients by up to 370 μV/K."}, "notes": ["Each mass is that of one parabolic band with as many electrons and the same conductivity or Seebeck coefficient. Those are of the electrons alone, and count the undoped crystal's own among them. The Seebeck mass is null where no such band was found.", "The values without an axis are for grains of all orientations side by side.", "While one sign of carrier conducts, the coefficient depends on how the relaxation time changes with energy, and not on its length. The second set of values has scattering in proportion to the density of states, which in doped crystals missed measurements by more, nearly always falling short, and sometimes had the wrong sign. Among undoped semimetals it had the measured sign in CoSi, NbP, NbAs, TaAs and ScAs, but on r²SCAN's bands not in Fe₂VAl.", "Doping only moves the Fermi level in the static crystal's bands, which is crude at 10²¹ per cm³. Phonon drag and polarons are left out, and whether the crystal can be so doped or so heated isn't calculated."], "caution": "Some of these results are doubtful; see the notes after them.", "structure": {"cell": {"a": 6.196, "b": 3.567, "c": 6.246}, "sites": [["Au", "4c", 0.0077, 0.25, 0.1875], ["Al", "4c", 0.1767, 0.25, 0.5737]], "relaxed_in": "r²SCAN", "starting_structure": "a calculated one from the Materials Project"}, "values": {"seebeck_coefficient_microvolt_per_K": null}, "ground_state": {"method": "r²SCAN", "program": "dft", "energy_above_hull_meV_per_atom": 5, "magnetic_order": "none"}, "notes_on_the_results": {"notes": ["The fit to HSE06's levels misses by more than our check allows. The interpolation misses further points by about 25 meV and puts a band edge 47 meV beyond every calculated level, which is more than our check allows. So the figures are only a guide, and aren't counted as this crystal's values.", "The bands are r²SCAN's, corrected by a fit to HSE06's own levels at 66 k-points. Near the edges the fit misses a point that is left out of it by about 68 meV, on average.", "The bands have an overlap of 3.37 eV, against an overlap of 3.03 eV in r²SCAN with spin–orbit coupling. A narrow gap or an overlap can change much with the method, and these results with it. HSE06 was made self-consistent on a thin k-mesh, which can widen a narrow gap by about 0.05 eV.", "Within 0.3 eV of their bottom, the conduction bands have minima at a point near k = (0, 0.45, 0.03) (2 valleys), at the zone-boundary point k = (0, 0.5, 0) (one valley, 0.27 eV higher) and at a point near k = (0, 0.44, 0.32) (4 valleys, 0.30 eV higher). Here k is in the reciprocal axes of the conventional cell. Near the conduction band's bottom the fit misses one of HSE06's own levels by 29 meV, so a valley there may be only the fit's, and the electrons' masses and coefficients may be well off. Valleys with a barrier of under 15 meV between them count as one.", "BoltzTraP2 interpolated the bands from 818 k-points that symmetry leaves distinct, and misses further points in and around the overlap by about 25 meV.", "If the real crystal has a gap, even HSE06 may leave it too narrow or closed, since the structure was relaxed without one, which can move the bonds that set it.", "The undoped crystal's own electrons and holes change the coefficient by 10 μV/K or more up to 10²¹ per cm³ at 300 K, up to 10²¹ at 600 K and up to 10²¹ at 900 K, and the second set's often at heavier doping and lower temperature too. Those values hang on the overlap, and on giving electrons and holes the same relaxation time.", "The undoped values hang on the overlap, and the coefficient above all on the assumption that electrons and holes have the same relaxation time. At 600 and 900 K the two sets disagree even in its sign, so the bands alone don't settle it.", "The highest power factor is sought among the dopings of 10¹⁷ to 10²¹ per cm³ that give the coefficient the carriers' own sign, and leave the Fermi level within 0.5 eV of the overlap. At 300, 600 and 900 K it is still rising at one of those limits. At 300, 600 and 900 K its coefficient is under 100 μV/K in size, so the carriers' own conduction of heat would leave a poor thermoelectric.", "The remaining notes are on the crystal's structure and ground state.", "The crystal's relaxation began in space group P2_1/m with 8 atoms in the primitive cell, and ended within 0.03 Å of the higher symmetry of space group Pnma."]}, "run_times": {"this_property": ["r²SCAN+SOC single point with band energies, 11 runs (8 atoms, 400 k-points): from 11 s (bands at 12 k-points) to 23 s (bands at 123 k-points) on 16 vCPUs (AMD EPYC), summing to 3.4 min.", "Gaussian-process model of a hybrid's correction to the bands, 5 runs: 1 s each on 4 vCPUs (Intel Xeon), summing to 5 s.", "HSE06+SOC single point with band energies, 4 runs (8 atoms, 45 k-points, light settings): from 3.0 min (bands at 12 k-points) to 4.1 min (bands at 18 k-points) on 16 vCPUs (AMD EPYC), summing to 14 min.", "BoltzTraP2, band interpolation and Boltzmann transport (8 atoms, 10 bands, 818 irreducible k-points): 32 s on 4 vCPUs (Intel Xeon).", "BoltzTraP2, band interpolation and search for valleys (8 atoms, 10 bands, 818 irreducible k-points): 27 s on 4 vCPUs (Intel Xeon).", "Together these used 4.7 vCPU-hours."]}}